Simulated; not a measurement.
{"series": "A free film of polar orthorhombic (Pca2₁) ZrO2 with (111) faces, 5 layers of cations thick, at its crystal's own lattice, with 4 × (H2O taken up) on each face of the cell", "what_changes": "what cancels the polarisation's bound charge", "about": "These values are gathered from the members' own records, and the series may have further members that aren't given here. A pair of members is compared in the methods that have both. The methods disagree on it if two put it in opposite orders, each by more than any stated margin, and it's otherwise too close to tell if one is within that margin. Signs are counted likewise. A percentage is null where the mean size is within the margin. Agreement between methods doesn't show that they're right.", "quantities": [{"quantity": "the film's energy over the compound's usual crystal, against free H2O at 0 K, in meV per cation", "methods_and_checks": [{"for": ["nothing"], "about": "Single points, in VASP unless another code is named, on r²SCAN+rVV10 structures that the learned potential PET-MAD searched, at 0 K with static nuclei. One-shot HSE06 is HSE06's energy and levels on r²SCAN+rVV10's orbitals, without self-consistency. r²SCAN+rVV10's adsorption energies of water, with no vibrations, against 10 heats measured on oxides' powders: 39% off on average (our mark is 25%), and 10 are too large in size; the changes between them are 59% off (mark 50%), and 26 of 33 go the right way. This missed our marks. r²SCAN+rVV10's adsorption energies of water and ammonia, with no vibrations, against 6 from thermal desorption off single faces of TiO2 and MgO: 24% off on average (our mark is 25%), and 5 are too large in size; the changes between them are 40% off (mark 50%), and 6 of 6 go the right way. This met our marks. r²SCAN+rVV10's surface energies with water, against 7 measured on powders: 62% off on average (our mark is 25%), and 0 are too large in size; the changes between them are 92% off (mark 50%), and 13 of 17 go the right way. This missed our marks. A search with twice the effort, from another seed, found a lower form, by over 0.02 J/m², in 3 of 34 films with an ending or moved ions that keep their phase. The largest gain was 0.09 J/m², or 8% of their mean surface energy. The records give the forms so found, but a film with no such start may have missed as much."}, {"for": ["1 × (H⁺ taken off on the polarisation's positive face and H⁺ added on its negative one)"], "about": "Single points, in VASP unless another code is named, on r²SCAN+rVV10 structures that the learned potential PET-MAD searched, at 0 K with static nuclei. One-shot HSE06 is HSE06's energy and levels on r²SCAN+rVV10's orbitals, without self-consistency. It hasn't been checked against measurements. A search with twice the effort, from another seed, found a lower form, by over 0.02 J/m², in 3 of 34 films with an ending or moved ions that keep their phase. The largest gain was 0.09 J/m², or 8% of their mean surface energy. The records give the forms so found, but a film with no such start may have missed as much."}], "members": [{"member": "nothing", "note": "Its faces have over 11 μC/cm² of uncancelled charge. Some of its molecules are on no cation, and its levels depend on how those are turned, so they aren't compared.", "r²SCAN+rVV10": -18.0, "r²SCAN": -14.5, "PBEsol": -29.2, "LDA": -129.2, "one-shot HSE06": 31.3}, {"member": "1 × (H⁺ taken off on the polarisation's positive face and H⁺ added on its negative one)", "note": "Some of its molecules are on no cation, and its levels depend on how those are turned, so they aren't compared.", "r²SCAN+rVV10": -56.4, "r²SCAN": -46.6, "PBEsol": -61.6, "LDA": -169.0, "one-shot HSE06": 10.8}], "agreement": {"margin": 3.0, "all methods": {"on_each_member's_sign": {"agree": 0, "disagree": 2}, "on_each_pair's_order": {"agree": 1, "disagree": 0}}, "r²SCAN against r²SCAN+rVV10": {"on_each_member's_sign": {"agree": 2, "disagree": 0}, "on_each_pair's_order": {"agree": 1, "disagree": 0}, "mean_difference": 6.65, "mean_absolute_difference_as_percent_of_the_mean_size": 17.9, "mean_absolute_difference_in_changes_between_members_as_percent_of_their_mean_size": 16.4}, "PBEsol against r²SCAN+rVV10": {"on_each_member's_sign": {"agree": 2, "disagree": 0}, "on_each_pair's_order": {"agree": 1, "disagree": 0}, "mean_difference": -8.2, "mean_absolute_difference_as_percent_of_the_mean_size": 22.0, "mean_absolute_difference_in_changes_between_members_as_percent_of_their_mean_size": 15.6}, "LDA against r²SCAN+rVV10": {"on_each_member's_sign": {"agree": 2, "disagree": 0}, "on_each_pair's_order": {"agree": 1, "disagree": 0}, "mean_difference": -112.0, "mean_absolute_difference_as_percent_of_the_mean_size": 300.8, "mean_absolute_difference_in_changes_between_members_as_percent_of_their_mean_size": 3.6}, "one-shot HSE06 against r²SCAN+rVV10": {"on_each_member's_sign": {"agree": 0, "disagree": 2}, "on_each_pair's_order": {"agree": 1, "disagree": 0}, "mean_difference": 58.2, "mean_absolute_difference_as_percent_of_the_mean_size": 156.6, "mean_absolute_difference_in_changes_between_members_as_percent_of_their_mean_size": 46.6}}}, {"quantity": "the polar shift in the film's middle, as a percentage of the crystal's", "methods_and_checks": ["Single points, in VASP unless another code is named, on r²SCAN+rVV10 structures that the learned potential PET-MAD searched, at 0 K with static nuclei. One-shot HSE06 is HSE06's energy and levels on r²SCAN+rVV10's orbitals, without self-consistency. It hasn't been checked against measurements. A search with twice the effort, from another seed, found a lower form, by over 0.02 J/m², in 3 of 34 films with an ending or moved ions that keep their phase. The largest gain was 0.09 J/m², or 8% of their mean surface energy. The records give the forms so found, but a film with no such start may have missed as much. With hydrogen on the faces, the levels depend on which of several nearly tied arrangements is lowest. In 33 of our first 94 watered films with several forms, those within 0.1 eV of each other differed by over 0.5 eV in the vacuum's step, and by up to 1.9 eV, or 30% of an ionisation energy."], "members": [{"member": "nothing", "note": "Its faces have over 11 μC/cm² of uncancelled charge. Some of its molecules are on no cation, and its levels depend on how those are turned, so they aren't compared.", "r²SCAN+rVV10": 69.0}, {"member": "1 × (H⁺ taken off on the polarisation's positive face and H⁺ added on its negative one)", "note": "Some of its molecules are on no cation, and its levels depend on how those are turned, so they aren't compared.", "r²SCAN+rVV10": 104.0}]}]}